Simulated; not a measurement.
{"formula": "C11H23Cl2NSi2Ti", "space_group": "P-1", "property": "band gap", "method": {"name": "HSE06, without phonons or spin–orbit coupling, but for the values that name the coupling", "program": "dft", "known_error": ""}, "notes": ["Coordinates of k are in the reciprocal axes of the conventional cell."], "values": {"band_gap_eV": 3.39, "gap_type": "indirect, but nearly direct", "valence_top_at": "Γ", "conduction_bottom_at": "zone-boundary point k = (0.5, 0.5, 0)", "least_direct_gap_eV": 3.42, "least_direct_gap_at": "zone-boundary point k = (0, 0.5, 0)", "band_gap_with_spin_orbit_eV": 3.39}, "structure": {"cell": {"a": 6.684, "b": 8.711, "c": 13.922, "alpha": 83.97, "beta": 86.74, "gamma": 80.72}, "sites": [["N", "2i", 0.1914, 0.2973, 0.2735], ["H", "2i", 0.005, 0.1355, 0.4628], ["H", "2i", 0.0789, 0.3085, 0.4936], ["H", "2i", 0.1295, 0.2435, 0.9401], ["H", "2i", 0.1622, 0.3062, 0.6852], ["H", "2i", 0.1829, 0.4897, 0.6212], ["H", "2i", 0.1627, 0.587, 0.1029], ["H", "2i", 0.159, 0.9474, 0.022], ["H", "2i", 0.1909, 0.7355, 0.1759], ["H", "2i", 0.2044, 0.1258, 0.5426], ["H", "2i", 0.2359, 0.4564, 0.7451], ["H", "2i", 0.2545, 0.5022, 0.4518], ["H", "2i", 0.2049, 0.6881, 0.388], ["H", "2i", 0.2773, 0.9147, 0.322], ["H", "2i", 0.3702, 0.7002, 0.6736], ["H", "2i", 0.3811, 0.3873, 0.0292], ["H", "2i", 0.3255, 0.859, 0.5854], ["H", "2i", 0.395, 0.5824, 0.159], ["H", "2i", 0.435, 0.5652, 0.3648], ["H", "2i", 0.4273, 0.9096, 0.1601], ["H", "2i", 0.4271, 0.8206, 0.837], ["H", "2i", 0.4344, 0.9082, 0.4198], ["H", "2i", 0.4442, 0.6752, 0.5517], ["H", "2i", 0.5311, 0.9521, 0.3021], ["Ti", "2i", 0.1198, 0.2064, 0.1659], ["Si", "2i", 0.1386, 0.5025, 0.2815], ["Si", "2i", 0.3184, 0.1801, 0.3706], ["C", "2i", 0.1372, 0.4323, 0.6908], ["C", "2i", 0.1358, 0.189, 0.4775], ["C", "2i", 0.2285, 0.19, 0.997], ["C", "2i", 0.2297, 0.6102, 0.1684], ["C", "2i", 0.2427, 0.0358, 0.04], ["C", "2i", 0.2732, 0.5668, 0.3812], ["C", "2i", 0.3616, 0.2664, 0.0443], ["C", "2i", 0.3947, 0.9698, 0.3491], ["C", "2i", 0.3846, 0.0158, 0.1139], ["C", "2i", 0.4346, 0.7555, 0.6074], ["C", "2i", 0.461, 0.1574, 0.1155], ["Cl", "2i", 0.062, 0.9847, 0.7715], ["Cl", "2i", 0.1383, 0.6179, 0.8985]], "relaxed_in": "r²SCAN+rVV10", "starting_structure": "a measured one from the Crystallography Open Database"}, "ground_state": {"method": "r²SCAN+rVV10", "program": "dft", "energy_above_hull_meV_per_atom": 78, "band_gap_eV": 2.41, "magnetic_order": "none"}, "notes_on_the_results": {"notes": ["Spin–orbit coupling doesn't change the gap in r²SCAN on this structure, and so is taken not to change HSE06's.", "The remaining notes are on the crystal's structure and ground state.", "Its volume ends 5% smaller than in the measured structure from which it began. The calculation leaves out thermal and zero-point expansion."]}, "run_times": {"this_property": ["HSE06 single point with band energies (80 atoms, 12 k-points, bands at 7 k-points): 84 s on 32 vCPUs (Intel Xeon).", "r²SCAN single point, 2 runs (80 atoms): 18 s (18 k-points) and 43 s (60 k-points) on 16 vCPUs (Intel Xeon).", "r²SCAN single point with band energies, 3 runs (80 atoms, 18 k-points): from 29 s (bands at 15 k-points) to 53 s (bands at 59 k-points) on 16 vCPUs (Intel Xeon), summing to 1.9 min.", "r²SCAN+SOC single point with band energies (80 atoms, 18 k-points, with a search for the band edges over many further k-points): 47 s on 16 vCPUs (Intel Xeon).", "Together these used 1.7 vCPU-hours.", "Of these, the runs added for a study of the band edges with spin–orbit coupling (methods run: r²SCAN, r²SCAN+SOC) used 60 vCPU-minutes.", "A calculation may also rest on runs that weren't added for it."]}}